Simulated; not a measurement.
{"formula": "SrMgAg2Ga", "space_group": "Imm2", "property": "Bader charges", "method": {"name": "r²SCAN, with Bader's analysis of the density", "program": "our DFT code", "known_error": "In our tests on over 100 crystals, our DFT code's and VASP's mean charges of an element differed by 0.01 e in the median, and by about 0.3 e at most, in perchlorates, where our DFT code's match a calculation with all the electrons."}, "notes": ["Sites are numbered by element in the order of the structure's list, and are given only where an element's atoms differ by 0.05 e or more.", "A Bader charge is not an oxidation state: in a salt it's usually smaller, and in an alloy it also counts how the atoms share the space.", "Our own script averages the atoms' charges, and gives any maximum of the density on a bond between two like atoms of a non-metal or metalloid to those atoms.", "Electrons between the atoms, as in an electride, count as an atom's unless the density has a maximum there."], "structure": {"cell": {"a": 4.221, "b": 4.536, "c": 12.083}, "sites": [["Sr", "2a", 0, 0, 0], ["Mg", "2b", 0, 0.5, 0.2537], ["Ag", "2a", 0, 0, 0.6043], ["Ag", "2b", 0, 0.5, 0.7545], ["Ga", "2a", 0, 0, 0.3874]], "relaxed_in": "r²SCAN", "starting_structure": "a calculated one from the Alexandria database"}, "values": {"mean_charges_e": {"Sr": 1.38, "Mg": 1.43, "Ag": -0.95, "Ga": -0.91}, "charges_of_unlike_sites_e": {"Ag1": -1.11, "Ag2": -0.8}, "mean_basin_volumes_Å3": {"Sr": 20.3, "Mg": 8.2, "Ag": 29.5, "Ga": 28.3}}, "ground_state": {"method": "r²SCAN", "program": "our DFT code", "energy_above_hull_meV_per_atom": 82, "magnetic_order": "none"}, "run_times": {"this_property": ["Our DFT code, r²SCAN single point with Bader charges (5 atoms, 768 k-points): 29 s on 4 vCPUs (AMD EPYC)."]}}